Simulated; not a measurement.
{"series": "Crystals of Os with 2 ligands bound by 2 O, 1 ligand bound by 4 C", "what_changes": "the ligands, or the crystal's form", "about": "These values are gathered from the members' own records, and the series may have further members that aren't given here. A pair of members is compared in the methods that have both. The methods disagree on it if two put it in opposite orders, each by more than any stated margin, and it's otherwise too close to tell if one is within that margin. Signs are counted likewise. A percentage is null where the mean size is within the margin. Agreement between methods doesn't show that they're right.", "quantities": [{"quantity": "the static energy of sublimation, in kJ/mol", "methods_and_checks": ["Plane-wave PAW DFT in VASP 6.6.1, at 520 eV, without spin–orbit coupling. rev-vdW-DF2 relaxed the crystal, with its cell and in its starting symmetry unless a mode at Γ proved clearly unstable, and the free molecule. r²SCAN-D4, r²SCAN+rVV10 and, in all but the dearest crystals, PBE0-D4 are single points on those structures. The compound is taken to stay this crystal and to evaporate whole: melting, other crystal forms, the loss of a ligand and decomposition weren't calculated, so a value doesn't show that it can be sublimed. In a check against measurements, rev-vdW-DF2 met our marks for enthalpies and temperatures, but missed our mark for changes between like compounds. They're mostly halides, carbonyls, cyclopentadienyls and β-diketonates, with no amide or alkoxide. Some vibrations, single points and gases' shapes were redone after its first scores. On 69 measured crystals the enthalpy's mean error was 13% in rev-vdW-DF2, 13% in r²SCAN-D4, 19% in r²SCAN+rVV10 and 11% in PBE0-D4, with biases of +8%, +3%, +17% and +3%. Part of that is the measurements', as two of one compound differ by 13% on average, in the 39 that have several. In rev-vdW-DF2 the change between 92 like pairs was off by 14 kJ/mol (81% of its mean size), with the right sign in 40 of the 53 changes of 10 kJ/mol or more. On 29, the kelvins at which a measured pressure is reached were off by 8%, 12%, 8% and 12%, in that order of methods, and the pressures by a mean 1.0, 1.6, 1.0 and 1.7 powers of ten. For the 16 metal-organics, hypothetical packings included, log10 of the calculated pressure over the measured one averaged +1.2, +1.9, +0.1 and +2.4, and 9 M(acac)3's entropies of sublimation were 12 to 20% too high, which r²SCAN+rVV10's high enthalpies offset. Hypothetical packings were off by 24% in 25 enthalpies and 15% in 6 temperatures, in rev-vdW-DF2. The worst temperature, ZrBr4's, was off by -44%."], "members": [{"member": "Os(C8H10)(acac)2 (C8H10 is C1=CC2C=CC1CC2; acac is CC(=O)C=C(C)[O-]) in P2_1, hypothetical, packed as its analogue in COD 4084661", "rev-vdW-DF2": 127.9, "r²SCAN-D4": 114.9, "r²SCAN+rVV10": 132.4, "PBE0-D4": 114.3}, {"member": "Os(cod)(acac)2 (cod is C1CC=CCCC=C1; acac is CC(=O)C=C(C)[O-]) in P2_1/c, hypothetical, packed as its analogue in COD 4069664", "rev-vdW-DF2": 129.8, "r²SCAN-D4": 118.6, "r²SCAN+rVV10": 136.9, "PBE0-D4": 114.4}, {"member": "Os(C9H12)(acac)2 (C9H12 is C1=CC2CC=CC(C1)C2; acac is CC(=O)C=C(C)[O-]) in P-1, hypothetical, packed as its analogue in COD 1512069", "note": "One k-point may be too few for the crystal's vibrations (its gap is 1.8 eV, and their cell has forces of up to 0.05 eV/Å), so the entropy and its lowest modes are less sure.", "rev-vdW-DF2": 138.3, "r²SCAN-D4": 124.2, "r²SCAN+rVV10": 143.1, "PBE0-D4": 121.8}, {"member": "Os(C8H10O)(acac)2 (C8H10O is C1=CC2CC=CC(C1)O2; acac is CC(=O)C=C(C)[O-]) in P-1, hypothetical, packed as its analogue in COD 1512073", "note": "One k-point may be too few for the crystal's vibrations (its gap is 2.0 eV, and their cell has forces of up to 0.06 eV/Å), so the entropy and its lowest modes are less sure.", "rev-vdW-DF2": 147.7, "r²SCAN-D4": 134.3, "r²SCAN+rVV10": 155.2, "PBE0-D4": 129.0}, {"member": "Os(C10H14)(acac)2 (C10H14 is CC1=CCC2C=CCC1C2; acac is CC(=O)C=C(C)[O-]) in P2_1/c, hypothetical, packed as its analogue in COD 1512070", "rev-vdW-DF2": 133.7, "r²SCAN-D4": 120.6, "r²SCAN+rVV10": 140.2, "PBE0-D4": 116.0}, {"member": "Os(C11H16)(acac)2 (C11H16 is CC1=CCC2CC1CC=C2C; acac is CC(=O)C=C(C)[O-]) in C2/c, hypothetical, packed as its analogue in COD 1512072", "rev-vdW-DF2": 128.6, "r²SCAN-D4": 115.7, "r²SCAN+rVV10": 135.4, "PBE0-D4": 110.9}], "agreement": {"margin": 2.0, "all methods": {"on_each_member's_sign": {"agree": 6, "disagree": 0}, "on_each_pair's_order": {"agree": 10, "disagree": 1, "too_close_to_tell": 4}}, "r²SCAN-D4 against rev-vdW-DF2": {"on_each_member's_sign": {"agree": 6, "disagree": 0}, "on_each_pair's_order": {"agree": 11, "disagree": 0, "too_close_to_tell": 4}, "mean_difference": -12.9, "mean_absolute_difference_as_percent_of_the_mean_size": 9.6, "mean_absolute_difference_in_changes_between_members_as_percent_of_their_mean_size": 12.2}, "r²SCAN+rVV10 against rev-vdW-DF2": {"on_each_member's_sign": {"agree": 6, "disagree": 0}, "on_each_pair's_order": {"agree": 12, "disagree": 0, "too_close_to_tell": 3}, "mean_difference": 6.2, "mean_absolute_difference_as_percent_of_the_mean_size": 4.6, "mean_absolute_difference_in_changes_between_members_as_percent_of_their_mean_size": 16.8}, "PBE0-D4 against rev-vdW-DF2": {"on_each_member's_sign": {"agree": 6, "disagree": 0}, "on_each_pair's_order": {"agree": 10, "disagree": 0, "too_close_to_tell": 5}, "mean_difference": -16.6, "mean_absolute_difference_as_percent_of_the_mean_size": 12.4, "mean_absolute_difference_in_changes_between_members_as_percent_of_their_mean_size": 25.5}}}, {"quantity": "the temperature at which the crystal's vapour pressure is 133 Pa, in K", "methods_and_checks": ["Plane-wave PAW DFT in VASP 6.6.1, at 520 eV, without spin–orbit coupling. rev-vdW-DF2 relaxed the crystal, with its cell and in its starting symmetry unless a mode at Γ proved clearly unstable, and the free molecule. r²SCAN-D4, r²SCAN+rVV10 and, in all but the dearest crystals, PBE0-D4 are single points on those structures. The compound is taken to stay this crystal and to evaporate whole: melting, other crystal forms, the loss of a ligand and decomposition weren't calculated, so a value doesn't show that it can be sublimed. Every method shares rev-vdW-DF2's harmonic vibrations. The crystal has no thermal expansion or disorder, which overstates the entropy of sublimation and the pressure. The gas is ideal, with one conformer and any mirror image. Above its melting point the real pressure is the liquid's, which is lower. In a check against measurements, rev-vdW-DF2 met our marks for enthalpies and temperatures, but missed our mark for changes between like compounds. They're mostly halides, carbonyls, cyclopentadienyls and β-diketonates, with no amide or alkoxide. Some vibrations, single points and gases' shapes were redone after its first scores. On 69 measured crystals the enthalpy's mean error was 13% in rev-vdW-DF2, 13% in r²SCAN-D4, 19% in r²SCAN+rVV10 and 11% in PBE0-D4, with biases of +8%, +3%, +17% and +3%. Part of that is the measurements', as two of one compound differ by 13% on average, in the 39 that have several. In rev-vdW-DF2 the change between 92 like pairs was off by 14 kJ/mol (81% of its mean size), with the right sign in 40 of the 53 changes of 10 kJ/mol or more. On 29, the kelvins at which a measured pressure is reached were off by 8%, 12%, 8% and 12%, in that order of methods, and the pressures by a mean 1.0, 1.6, 1.0 and 1.7 powers of ten. For the 16 metal-organics, hypothetical packings included, log10 of the calculated pressure over the measured one averaged +1.2, +1.9, +0.1 and +2.4, and 9 M(acac)3's entropies of sublimation were 12 to 20% too high, which r²SCAN+rVV10's high enthalpies offset. Hypothetical packings were off by 24% in 25 enthalpies and 15% in 6 temperatures, in rev-vdW-DF2. The worst temperature, ZrBr4's, was off by -44%."], "members": [{"member": "Os(C9H12)(acac)2 (C9H12 is C1=CC2CC=CC(C1)C2; acac is CC(=O)C=C(C)[O-]) in P-1, hypothetical, packed as its analogue in COD 1512069", "note": "One k-point may be too few for the crystal's vibrations (its gap is 1.8 eV, and their cell has forces of up to 0.05 eV/Å), so the entropy and its lowest modes are less sure.", "rev-vdW-DF2": 442.0, "r²SCAN-D4": 394.0, "r²SCAN+rVV10": 458.0, "PBE0-D4": 386.0}, {"member": "Os(C8H10O)(acac)2 (C8H10O is C1=CC2CC=CC(C1)O2; acac is CC(=O)C=C(C)[O-]) in P-1, hypothetical, packed as its analogue in COD 1512073", "note": "One k-point may be too few for the crystal's vibrations (its gap is 2.0 eV, and their cell has forces of up to 0.06 eV/Å), so the entropy and its lowest modes are less sure.", "rev-vdW-DF2": 457.0, "r²SCAN-D4": 413.0, "r²SCAN+rVV10": 482.0, "PBE0-D4": 395.0}], "agreement": {"margin": 5.0, "all methods": {"on_each_member's_sign": {"agree": 2, "disagree": 0}, "on_each_pair's_order": {"agree": 1, "disagree": 0}}, "r²SCAN-D4 against rev-vdW-DF2": {"on_each_member's_sign": {"agree": 2, "disagree": 0}, "on_each_pair's_order": {"agree": 1, "disagree": 0}, "mean_difference": -46.0, "mean_absolute_difference_as_percent_of_the_mean_size": 10.2, "mean_absolute_difference_in_changes_between_members_as_percent_of_their_mean_size": 26.7}, "r²SCAN+rVV10 against rev-vdW-DF2": {"on_each_member's_sign": {"agree": 2, "disagree": 0}, "on_each_pair's_order": {"agree": 1, "disagree": 0}, "mean_difference": 20.5, "mean_absolute_difference_as_percent_of_the_mean_size": 4.6, "mean_absolute_difference_in_changes_between_members_as_percent_of_their_mean_size": 60.0}, "PBE0-D4 against rev-vdW-DF2": {"on_each_member's_sign": {"agree": 2, "disagree": 0}, "on_each_pair's_order": {"agree": 1, "disagree": 0}, "mean_difference": -59.0, "mean_absolute_difference_as_percent_of_the_mean_size": 13.1, "mean_absolute_difference_in_changes_between_members_as_percent_of_their_mean_size": 40.0}}}]}